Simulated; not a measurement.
{"formula": "TmIrSn", "space_group": "P-62m", "property": "barrier to an atom's migration", "of": {"atom": "Ir", "mechanism": "interstitial", "path": "the easiest that leads in all three directions"}, "method": {"name": "r²SCAN in a supercell, on paths from nudged elastic bands in the learned potential PET-OMat", "program": "Our DFT code, with UPET 0.3.1 and ASE 3.30 for the paths", "known_error": ""}, "notes": ["The barrier is the least energy, above the lowest form of one isolated interstitial, at which the hops that were found join into one network in three directions. The energy to make the interstitial, its binding to other defects, and zero-point motion are left out.", "The supercell has 54 atoms and repeats every 10.7 Å, with the crystal's lattice held. The interstitial is neutral, since the crystal is a metal.", "The potential's own figures and the hops' lengths come from structures that the learned potential PET-OMat relaxed and DFT didn't. The potential was trained on PBE.", "The limiting hop is that of DFT's path, and needn't be the one that sets the potential's own barrier.", "The search follows a limited number of forms and hops, and can miss a lower path.", "Fixed settings of the search for hops, unless a run says otherwise: BFGS relaxes the defect's forms to 0.015 eV/Å or for 150 steps, whichever comes first. Each hop is first relaxed halfway along, in up to 5 of the roomiest ways past the atoms in between. Only hops that may bear on a barrier, and a few more, get a band, by one of those ways. Another way gets one only if its middle lies below that band's top, so a lower way can be missed. A band starts with 5 to 9 images between its ends, and has springs of 1 eV/Å² and the improved tangent. FIRE moves it to 0.3 eV/Å or for 25 steps, and then, with its top image climbing and looser limits for the others, to 0.04 eV/Å or for 80 steps. A band that passes a resting place is split there. A top image that hasn't settled is then moved on its own, by BFGS. A hop is given up if its ends relax to other places, if over 0.12 eV/Å is left on its top image, or if an atom jumps over 2.2 Å between images. In a larger cell BFGS relaxes each form and saddle to 0.01 eV/Å or for 110 steps, with a saddle kept from moving along its unstable mode, or along its band if none is found. It counts as lost there if its fastest atom's distance to one of its 4 nearest neighbours changes by over 0.3 Å. Any band still running 120 minutes into the search is stopped, and so is any relaxation at 180 minutes.", "Fixed settings of the denser bands in PET-OMat: up to 12 hops that still have no saddle, and may decide the easiest path or the barrier that was asked for, get such bands from two starts, and keep the lower. Those have 7 to 35 images between their ends, whatever number the run has set, and springs of 5 eV/Å². FIRE moves them whole for up to 250 steps, and only then do their top images climb, by BFGS. They are given up 220 minutes into the search, and in this potential the search's other two limits on time are 180 minutes longer than usual.", "Fixed settings of DFT's correction of a hop: it takes up to 10 quasi-Newton steps, which start from the potential's force constants and move no atom over 0.2 Å. They end once the next is predicted to change the energy by under 0.02 eV, or 0.06 after the last that is allowed, and that change is added. A saddle whose first forces reach 0.15 eV/Å (rms) is also tested by a step off it, if any step is left.", "The values leave out spin–orbit coupling.", "The remaining notes are on the crystal's structure and ground state.", "Tm is calculated as trivalent, with its 4f electrons held in the core, so their moment and levels are left out. Its PAW file is pslibrary's, regenerated with an added f projector that was set by agreement with VASP.", "The ground state's values with spin–orbit coupling are our DFT code's without it, plus the changes that VASP finds in r²SCAN, since our DFT code can't add it with our PAW files that hold 4f electrons in the core."], "caution": "Some of these results are doubtful; see the notes after them.", "values": {"barrier_in_all_three_directions_eV": 1.29, "hops_calculated_in_DFT": [{"between": "form A and form A", "length_Å": 2.88, "direction": "along ⟨1 −1 0⟩", "saddle_above_the_lowest_form_eV": 1.29}, {"between": "form B and form A", "length_Å": 3.36, "direction": "along ⟨2 −1 0⟩", "saddle_above_the_lowest_form_eV": 1.29}, {"between": "form A and form C", "atoms_move_by_Å": [2.45, 2.27], "saddle_above_the_lowest_form_eV": 1.36}, {"between": "form B and form C", "atoms_move_by_Å": [2.45, 1.97], "saddle_above_the_lowest_form_eV": 1.36}, {"between": "form B and form C", "atoms_move_by_Å": [2.45, 1.97], "saddle_above_the_lowest_form_eV": 1.36}, {"between": "form B and form C", "length_Å": 2.84, "saddle_above_the_lowest_form_eV": 1.37}, {"between": "form A and form C", "length_Å": 2.52, "saddle_above_the_lowest_form_eV": 1.59}], "energy_above_the_lowest_form_eV": {"form B": 0.0, "form A": 0.14}, "neighbours_of_the_moving_atom": {"at_the_limiting_saddle": "1 Tm at 2.41 Å and 2 Sn at 2.47 Å", "nearest_other_atom_there": "Ir at 2.74 Å", "nearest_Tm_there_had_they_not_moved": "1.91 Å"}, "by_the_learned_potential_alone": {"barrier_in_all_three_directions_without_size_correction_eV": 1.14, "energies_along_the_limiting_hop_without_size_correction_eV": [0.0, 0.41, 0.96, 1.18, 0.96, 0.43, 0.01], "limiting_hop_bows_by_Å": 0.4}}, "structure": {"cell": {"a": 7.446, "c": 3.827}, "sites": [["Tm", "3f", 0.4037, 0, 0], ["Ir", "1a", 0, 0, 0], ["Ir", "2d", "1/3", "2/3", 0.5], ["Sn", "3g", 0.737, 0, 0.5]], "relaxed_in": "r²SCAN", "starting_structure": "a calculated one from the Materials Project"}, "ground_state": {"method": "r²SCAN", "program": "our DFT code", "energy_above_hull_meV_per_atom": 0, "magnetic_order_without_4f_moments": "none"}, "notes_on_the_results": {"notes": ["As the potential relaxes it in this supercell, without DFT, the interstitial can rest in several forms. Form A is at (0.26, 0.48, 0.00), with 2 Tm at 2.48 to 2.57 Å, 2 Ir at 2.52 Å and 2 Sn at 2.65 Å. Form B, which is 0.01 eV higher, is at (0.31, 0.60, 0.00), with 2 Ir at 2.51 Å and 3 Tm at 2.54 to 2.82 Å. Form C, which is 0.12 eV higher, is at (0.00, 0.34, 0.50), with 2 Tm at 2.51 Å, 3 Sn at 2.57 to 2.82 Å and 2 Ir at 2.58 Å.", "The path also needs 3 other kinds of hop, with lower saddles, which this calculation left to the potential.", "The barrier isn't corrected for the strain between the defect and its periodic copies, which is often worth 0.1 eV. The potential's correction, from a cell of 324 atoms (17.0 Å), wasn't applied, since its energies shift there against each other by up to 0.30 eV, which is more than strain would explain, so the cell's size may matter more than usual. With the larger cell's energies, the potential's own barrier would go from 1.14 to 1.25 eV. No elastic band was run there, and its forms and saddles were only relaxed again, so one of them may have turned into another.", "On the potential's interstitial and saddle, r²SCAN found forces of 0.12 eV/Å (rms). Relaxing them in r²SCAN moved atoms by up to 0.17 Å. That took 1 step for the interstitial and 4 steps for the saddle.", "Of 23 candidate hops, the potential has a finished band for each. With no correction for the cell's size, it has the limiting hop's top at 1.18 eV. The lowest hops that this calculation left to the potential are one from form B to form B, of 0.79 Å in the ab plane, with its top at 0.07 eV; one from form B to form A, of 0.75 Å in the ab plane, at 0.07 eV; one from form B to form B, in which 2 atoms move together, by 1.97 and 1.97 Å, at 0.26 eV.", "The easiest path, which crosses the crystal along c, takes 0.50 eV with a size correction, by a calculation that rests partly on structures which only the potential relaxed.", "To the potential this lattice is squeezed, with a mean pressure of 2.8 GPa, which can shift its own values.", "In the supercell the potential has 0.26 eV for the saddle that limits its own easiest path, and on the same structures, with no atom moved, a second potential, MACE-MPA-0, has 0.10 eV.", "The remaining notes are on the crystal's structure and ground state.", "Learned potentials relaxed some other structures of this formula and put them higher, and DFT didn't calculate them, so one may still be lower."]}, "run_times": {"this_property": ["The learned potential PET-OMat, relaxations and nudged elastic bands for an interstitial's hops, then single points of the smaller cell in MACE-MPA-0 (55 atoms, at least 23 paths, minima and saddles relaxed again with 325 atoms): 34 min on 16 vCPUs (AMD EPYC).", "The learned potential PET-OMat, finite-difference Hessian to precondition DFT's steps, 9 runs (55 atoms): 22 to 51 s each on 4 vCPUs (AMD EPYC), summing to 4.8 min.", "Our DFT code, r²SCAN single point, 24 runs (55 atoms, 50 k-points): 74 s to 4.0 min each on 16 vCPUs, summing to 63 min.", "Together these used 26 vCPU-hours."]}}